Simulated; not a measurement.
{"formula": "CsHg2VCl8", "space_group": "P-1", "property": "Bader charges", "method": {"name": "r²SCAN+rVV10, with Bader's analysis of the density", "program": "our DFT code", "known_error": "In our tests on over 100 crystals, our DFT code's and VASP's mean charges of an element differed by 0.01 e in the median, and by about 0.3 e at most, in perchlorates, where our DFT code's match a calculation with all the electrons."}, "notes": ["Sites are numbered by element in the order of the structure's list, and are given only where an element's atoms differ by 0.05 e or more.", "A Bader charge is not an oxidation state: in a salt it's usually smaller, and in an alloy it also counts how the atoms share the space.", "Our own script averages the atoms' charges, and gives any maximum of the density on a bond between two like atoms of a non-metal or metalloid to those atoms.", "The values leave out spin–orbit coupling.", "The remaining notes are on the crystal's structure and ground state.", "Without a U, the gap in r²SCAN+rVV10 of a compound with moments on an open d shell can be several times too narrow.", "r²SCAN+rVV10 can choose the wrong magnetic order, or give one to a crystal that really has none."], "caution": "The crystal's structure or ground state is in some doubt; see the notes after the results.", "structure": {"cell": {"a": 6.389, "b": 6.755, "c": 8.061, "alpha": 79.4, "beta": 83.34, "gamma": 86.97}, "sites": [["Cs", "1a", 0, 0, 0], ["Hg", "2i", 0.5018, 0.5318, 0.2354], ["V", "1g", 0, 0.5, 0.5], ["Cl", "2i", 0.0736, 0.5455, 0.7735], ["Cl", "2i", 0.1825, 0.7896, 0.3773], ["Cl", "2i", 0.3246, 0.2948, 0.4769], ["Cl", "2i", 0.4724, 0.2347, 1.0358]], "relaxed_in": "r²SCAN+rVV10", "starting_structure": "a calculated one from the Alexandria database"}, "values": {"mean_charges_e": {"Cs": 0.89, "Hg": 0.93, "V": 1.75, "Cl": -0.56}, "charges_of_unlike_sites_e": {"Cl1": -0.61, "Cl2": -0.61, "Cl3": -0.51, "Cl4": -0.52}, "mean_basin_volumes_Å3": {"Cs": 38.2, "Hg": 21.2, "V": 9.2, "Cl": 29.8}}, "ground_state": {"method": "r²SCAN+rVV10", "program": "our DFT code", "energy_above_hull_meV_per_atom": 39, "magnetic_order": "antiferromagnetic"}, "notes_on_the_results": {"notes": ["The basins leave out 3% of the cell, where the density is under 0.001 electrons per bohr³.", "The remaining notes are on the crystal's structure and ground state.", "The crystal's relaxation moved far from the starting structure."]}, "run_times": {"this_property": ["Our DFT code, r²SCAN+rVV10 single point with Bader charges (24 atoms, 60 k-points, spin-polarised): 44 s on 16 vCPUs (AMD EPYC)."]}}